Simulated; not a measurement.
{"formula": "Rb2SrNpO4", "space_group": "P2/m", "property": "relaxed structure and formation energy", "method": {"name": "r²SCAN+U (U = 1 eV on Np)", "program": "dft", "known_error": "On 18 oxides and halides of Np and Pu in our tests, each left out of the fit of its elements' energies, it missed measured formation enthalpies by 0.04 eV per atom on average, but, partly against estimated enthalpies, it put some halides 0.05 to 0.27 too low."}, "notes": ["A learned potential took the relaxation's first steps, and DFT finished it. No distortion of lower symmetry was looked for, except any that an order of spins or orbitals brings, so the crystal may be unstable against one.", "The values with spin–orbit coupling rest on a further run, with no atom moved and the spins started along c. All the others leave it out.", "The hull is built from a list of measured and predicted phases of these elements, in the same method. Most of those were relaxed by a learned potential and then loosely by DFT, which in a few left the potential's cell as it was.", "The energies of the metals with a U, and of O₂, F₂ and Cl₂, each have a shift that is fitted to measured formation enthalpies.", "A label such as Rb1 counts that element's sites, in the structure's order.", "The formation energy is relative to bcc Rb, fcc Sr (ferromagnetic in r²SCAN, unlike the real metal; the moments lower that metal by about 8 meV per Sr atom), Np's fitted energy and O₂'s fitted energy.", "Our list of phases has no other structure of this formula, so none was compared.", "The moments on neptunium are the spins alone, without the orbital moment, which opposes the spin and is usually as large or larger. The real moments on neptunium, and their order, may be quite different, or they may vanish.", "Neptunium has no stable isotope, so this crystal is radioactive.", "The formation energy isn't corrected for spin–orbit coupling.", "In our tests on NpO₂ and PuO₂, the gap in r²SCAN+U was 0.9 to 1.4 eV too narrow (against the measured gaps in McCleskey et al., J. Appl. Phys. 113, 013515, 2013).", "With spin–orbit coupling a gap in r²SCAN+U is usually too narrow, so it needn't be nearer the real one than the gap without.", "r²SCAN+U can choose the wrong magnetic order, or give one to a crystal that really has none."], "caution": "Some of these results are doubtful; see the notes after them.", "structure": {"cell": {"a": 6.327, "b": 3.639, "c": 6.849, "beta": 108.09}, "sites": [["Rb", "1a", 0, 0, 0], ["Rb", "1e", 0.5, 0.5, 0], ["Sr", "1f", 0, 0.5, 0.5], ["Np", "1g", 0.5, 0, 0.5], ["O", "2m", 0.2653, 0, 0.6784], ["O", "2n", 0.2939, 0.5, 0.3172]], "relaxed_in": "r²SCAN+U (U = 1 eV on Np)", "before_relaxation": {"source": "a calculated one from the Alexandria database", "space_group": "P2/m", "cell": {"a": 6.357, "b": 3.646, "c": 6.91, "beta": 108.25}, "sites": [["Rb", "1a", 0, 0, 0], ["Rb", "1e", 0.5, 0.5, 0], ["Sr", "1f", 0, 0.5, 0.5], ["Np", "1g", 0.5, 0, 0.5], ["O", "2m", 0.2703, 0, 0.6754], ["O", "2n", 0.2936, 0.5, 0.3177]]}}, "values": {"formation_energy_eV_per_atom": -2.699, "energy_above_hull_meV_per_atom": 0, "band_gap_eV": 2.05, "gap_is_direct": false, "least_direct_gap_eV": 2.19, "density_g_per_cm3": 6.2, "volume_Å3_per_atom": 18.74, "magnetic_order": "ferromagnetic", "kind_of_order_is_decided_in_this_method": false, "net_moment_μB_per_formula_unit": 3.0, "band_gap_with_spin_orbit_eV": 1.92, "dimensions_of_bonding": 3, "is_polar": false, "nearest_neighbours_Å": {"Np–O": 2.2, "Sr–O": 2.52, "Rb–O": 2.86}, "neighbours": {"Rb1": "6 O (4 at 3.00 and 2 at 3.16 Å) [RbO₆ octahedron, angles 75 to 105°]", "Rb2": "6 O (2 at 2.86 and 4 at 2.89 Å)", "Sr": "6 O (4 at 2.52 and 2 at 2.54 Å) [SrO₆ octahedron, angles 76 to 104°]", "Np": "6 O (2 at 2.20 and 4 at 2.36 Å) [NpO₆ octahedron, angles 79 to 101°]", "O1": "1 Np at 2.20 Å, 2 Sr at 2.52 Å and 3 Rb (2 at 2.89 and 1 at 3.16 Å)", "O2": "2 Np at 2.36 Å, 1 Sr at 2.54 Å and 3 Rb (1 at 2.86 and 2 at 3.00 Å)"}, "shortest_distances_of_other_pairs_Å": {"Rb–Rb": 3.64, "Sr–Sr": 3.64, "Np–Np": 3.64, "Sr–Np": 3.65, "Rb–Sr": 3.87, "Rb–Np": 3.87}, "lowest_mixture_of_other_formulas": [{"formula": "Rb3Sr2NpO6", "space_group": "C2/m", "share_of_atoms": 0.75, "formation_energy_eV_per_atom": -2.646, "structure_is_from": "Alexandria"}, {"formula": "NpO2", "space_group": "Fm-3m", "share_of_atoms": 0.188, "formation_energy_eV_per_atom": -3.662, "structure_is_from": "the Materials Project"}, {"formula": "Rb", "share_of_atoms": 0.062}], "energy_above_that_mixture_meV_per_atom": -28}, "notes_on_the_results": {"notes": ["Through its 6 O, Sr shares edges with 2 Sr and 4 Np. Through its 6 O, Np shares edges with 4 Sr and 2 Np. That count leaves out Rb.", "The magnetic order is undecided, since the lowest states are too close to rank with confidence.", "The gap depends on the order: in r²SCAN+U and on the same k-points, another state, with opposed spins and no net moment, has a gap that is 0.14 eV wider.", "Occupations of the f shells' natural orbitals, out of 1 for each spin, with U = 1 eV on Np: Np, majority 1.00, 0.99 × 2, 0.19, 0.12, 0.11, 0.00 and minority 0.13, 0.09, 0.08, 0.04, 0.03 × 2, 0.00. These 5f orbitals are found without spin–orbit coupling, which would mix them, so the real states are combinations of them.", "The electrons with a U may settle in several states, and this is the lowest that a search found in this cell.", "The band gap is indirect, from Γ to the zone-boundary point k = (0, 0.5, 0.5). Both edges of the gap belong to the majority spin. The least direct gap within one spin lies at the zone-boundary point k = (0, 0, 0.5). Here k is in the reciprocal axes of the conventional cell."]}, "run_times": {"relaxation_and_ground_state": ["The learned potential PET-OMat, first guess at the structure, which DFT may not use (8 atoms): 6 s on 4 vCPUs (AMD EPYC).", "r²SCAN+U single point, 20 runs: from 13 s (8 atoms, 60 k-points, light settings) to 2.7 min (8 atoms, 240 k-points, spin-polarised) on 4 vCPUs (Intel Xeon), summing to 12 min.", "r²SCAN+U single point, 7 runs (spin-polarised): from 14 s (16 atoms, 120 k-points) to 32 s (32 atoms, 20 k-points, light settings) on 16 vCPUs, summing to 2.2 min.", "r²SCAN+U search for the lowest filling of the orbitals, 2 runs (8 atoms, 16 k-points, spin-polarised, light settings): 12 to 48 s each on 4 vCPUs (Intel Xeon).", "r²SCAN+U relaxation (8 atoms, 60 k-points, spin-polarised, 7 steps): 40 s on 16 vCPUs (Intel Xeon).", "r²SCAN+U single point with band energies, 3 runs (8 atoms, 240 k-points, spin-polarised): from 11 s (bands at 51 k-points) to 42 s (bands at 136 k-points) on 16 vCPUs, summing to 70 s.", "r²SCAN+U single point with band energies (8 atoms, 48 k-points, bands at 16 k-points, spin-polarised): 43 s on 4 vCPUs (Intel Xeon).", "r²SCAN+U+SOC single point with band energies, 2 runs (8 atoms, 48 k-points): 38 s (bands at 16 k-points) and 2.3 min (with a search for the band edges over many further k-points) on 16 vCPUs (Intel Xeon).", "Together these used 2.8 vCPU-hours."]}}